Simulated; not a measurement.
{"formula": "CaAgCoF6", "space_group": "Cc", "property": "band gap", "method": {"name": "HSE06, without phonons or spin–orbit coupling", "program": "dft", "known_error": "In our tests on 44 magnetic insulators of 3d metals, HSE06 missed the measured gap, mostly an edge of absorption, by 0.7 eV on average, and was usually too wide."}, "notes": ["HSE06's band edges were sought on its k-mesh, at points where the ground state's bands lie at or near their edges, and where its own levels pointed to a narrower gap. So a place that symmetry doesn't fix is usually taken from those bands, and is only rough.", "Coordinates of k are in the reciprocal axes of the conventional cell.", "The remaining notes are on the crystal's structure and ground state.", "The crystal's structure is within 0.1 Å of space group P-31c.", "r²SCAN+U can choose the wrong magnetic order, or give one to a crystal that really has none.", "With a U, an order of the d orbitals can distort a crystal far more than it really does."], "values": {"band_gap_eV": 2.17, "gap_type": "direct", "valence_top_at": "near k = (0.33, 1, −0.28)", "conduction_bottom_at": "near k = (0.33, 1, −0.28)", "least_direct_gap_eV": 2.17, "sizes_of_the_largest_moments_within_atomic_spheres_μB": {"Co": 3.2, "F": 0.11}}, "structure": {"cell": {"a": 5.689, "b": 9.86, "c": 9.174, "beta": 90.19}, "sites": [["Ag", "4a", 0, 0.0006, 0], ["Ca", "4a", 0.0036, 0.3358, 0.7499], ["Co", "4a", 0.0014, 0.3318, 0.2495], ["F", "4a", 0.1364, 0.4783, 0.1337], ["F", "4a", 0.1504, 0.1914, 0.1375], ["F", "4a", 0.2174, 0.1724, 0.6364], ["F", "4a", 0.2861, 0.327, 0.3617], ["F", "4a", 0.3503, 0.3092, 0.8657], ["F", "4a", 0.3631, 0.0244, 0.8618]], "relaxed_in": "r²SCAN+U (U = 2.3 eV on Co)", "starting_structure": "a calculated one from the Alexandria database"}, "ground_state": {"method": "r²SCAN+U", "program": "dft", "energy_above_hull_meV_per_atom": 69, "band_gap_eV": 0.78, "magnetic_order": "antiferromagnetic"}, "notes_on_the_results": {"notes": ["The conduction bands are as low at a point near k = (0.17, 0.9, −0.41), to within 0.01 eV.", "The remaining notes are on the crystal's structure and ground state.", "The crystal's relaxation began in space group P-31c with 18 atoms in the primitive cell, and didn't keep that symmetry."]}, "run_times": {"this_property": ["HSE06 single point with band energies (18 atoms, 30 k-points, bands at 8 k-points, spin-polarised): 3.4 min on 16 vCPUs (Intel Xeon)."]}}